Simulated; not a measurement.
{"formula": "Rb2SrZn2O4", "space_group": "C2/m", "property": "refractive index and optical absorption", "method": {"name": "r²SCAN by independent particles, moved to HSE06's gap, without excitons, local fields, phonons or spin–orbit coupling", "program": "dft", "known_error": "In our tests on 54 crystals with direct gaps over 1.2 eV, it missed the refractive index measured below the gap by 3% on average, while Abbe numbers were about a quarter too high, and absorption near the edge was often only half the measured."}, "notes": ["The onsets share the error of HSE06's gap. In our tests on 31 oxides and halides of Zn, Cd, Ga, In, Ge, Sn or Sb, HSE06's gap was nearly always narrower than the measured one, by 0.55 eV on average.", "The remaining notes are on the crystal's structure and ground state.", "The gap of an oxide of Zn, Cd, In or tetravalent Sn in r²SCAN is often half the real one."], "values": {"refractive_index_at_long_wavelengths": 1.79, "electronic_permittivity": 3.21, "refractive_index_at_589_nm": 1.84, "refractive_index_at_589_nm_by_polarisation": {"nearly perpendicular to the ab plane": 1.8, "at 4° from a": 1.85, "along b": 1.86}, "birefringence_at_long_wavelengths": 0.047, "birefringence_at_589_nm": 0.053, "abbe_number": 23, "onset_of_direct_absorption_at_1_per_μm_eV": 3.41, "onset_above_band_gap_eV": 0.09, "onset_of_direct_absorption_at_10_per_μm_eV": 4.49, "direct_absorption_at_589_nm_per_μm": 0, "efficiency_of_an_ideal_solar_cell_0.5_μm_thick_by_direct_absorption_percent": 1.7}, "structure": {"cell": {"a": 13.839, "b": 3.567, "c": 6.848, "beta": 111.68}, "sites": [["Rb", "4i", 0.1249, 0, 0.538], ["Sr", "2a", 0, 0, 0], ["Zn", "4i", 0.3278, 0, 0.0326], ["O", "4i", 0.2068, 0, 0.131], ["O", "4i", 0.4683, 0, 0.2218]], "relaxed_in": "r²SCAN", "starting_structure": "a calculated one from the Alexandria database"}, "ground_state": {"method": "r²SCAN", "program": "dft", "energy_above_hull_meV_per_atom": 33, "magnetic_order": "none"}, "notes_on_the_results": {"notes": ["Every transition is moved up by 1.02 eV, which makes the least direct gap 3.32 eV, as in HSE06. That is also its band gap.", "The transition across r²SCAN's least direct gap, at Γ, is weak: its Kane energy 2|p|²/m is 0.89 eV, as a mean over polarisations. The first transition at that point whose mean Kane energy is 1 eV or more lies 0.11 eV higher.", "Some polarisation reaches 1 per μm at 3.33 eV, and at 3.61 eV all of them do, a spread of 0.28 eV. The first polarisation lies along b and the last perpendicular to the bc plane, 90° apart.", "Up to 10 eV, the mean ε₂, smoothed by 0.1 eV, has a peak of 2.9 at 9.0 eV."]}, "run_times": {"this_property": ["HSE06 single point with band energies (9 atoms, 80 k-points, bands at 5 k-points): 32 s on 16 vCPUs (Intel Xeon).", "r²SCAN single point with independent-particle optics (9 atoms, 108 k-points, 75 bands, k·p interpolation between the k-points): 23 s on 4 vCPUs (AMD EPYC).", "r²SCAN single point with independent-particle optics (9 atoms, 108 k-points, 1 k-point for the optics, 20 empty bands): 8 s on 4 vCPUs (AMD EPYC).", "Together these used 11 vCPU-minutes."]}}